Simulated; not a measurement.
{"formula": "GdBi2O4Br", "space_group": "P4/mmm", "property": "electronic permittivity and Born charges", "method": {"name": "HSE06 perturbation theory, with the ions held, on the structure from r²SCAN, in its magnetic order", "program": "dft", "known_error": "In our tests of HSE06 on 15 magnetic insulators, beside four in which it gave no value or didn't finish, the electronic permittivity was typically 6% from the measured one, and no crystal's mean error was much over 10%, except in two compounds of Eu, whose values were 20 and 51% too high."}, "notes": ["The indices and the reflectance, at normal incidence, hold well below the gap and above the vibrations, and the polarisability is by Clausius and Mossotti's relation. A single permittivity is a mean over directions, and the single index and the reflectance follow from the mean electronic permittivity. The principal indices are listed lowest first, and the birefringence is their spread.", "Tensors have x along a and y in the plane of a and b, and a Born tensor is that of the atom at its site's listed position, with a row for each direction of the field.", "The structure's stability wasn't tested in HSE06.", "The values leave out spin–orbit coupling.", "The remaining notes are on the crystal's structure and ground state.", "The gap in r²SCAN is typically 20 to 30% too narrow, by our tests.", "With spin–orbit coupling a gap in r²SCAN is usually too narrow, so it needn't be nearer the real one than the gap without.", "r²SCAN can choose the wrong magnetic order, or give one to a crystal that really has none."], "caution": "Some of these results are doubtful; see the notes after them.", "values": {"electronic_permittivity": 5.19, "refractive_index": 2.28, "principal_refractive_indices": [2.167, 2.331, 2.331], "birefringence": 0.164, "reflectance_below_the_gap": 0.152, "electronic_polarisability_Å3_per_formula_unit": 19.7, "electronic_permittivity_tensor": [[5.43, 0, 0], [0, 5.43, 0], [0, 0, 4.7]], "born_charges_e": [{"site": "Gd", "mean": 4.23, "tensor": [[3.73, 0, 0], [0, 3.73, 0], [0, 0, 5.21]]}, {"site": "Bi", "mean": 4.39, "tensor": [[5.15, 0, 0], [0, 5.15, 0], [0, 0, 2.85]]}, {"site": "O", "mean": -2.79, "tensor": [[-3.9, 0, 0], [0, -2.2, 0], [0, 0, -2.28]]}, {"site": "Br", "mean": -1.84, "tensor": [[-1.85, 0, 0], [0, -1.85, 0], [0, 0, -1.81]]}]}, "structure": {"cell": {"a": 3.904, "c": 9.291}, "sites": [["Gd", "1a", 0, 0, 0], ["Bi", "2h", 0.5, 0.5, 0.2694], ["O", "4i", 0, 0.5, 0.152], ["Br", "1b", 0, 0, 0.5]], "relaxed_in": "r²SCAN", "starting_structure": "a measured one from the Crystallography Open Database"}, "ground_state": {"method": "r²SCAN", "program": "dft", "energy_above_hull_meV_per_atom": 0, "magnetic_order": "antiferromagnetic"}, "notes_on_the_results": {"notes": ["Those differ slightly, which adds to the error of any difference between the runs, and can by itself fail a check.", "The field's k-mesh was a little too coarse. So HSE06's response is corrected by half of the change that PBEsol shows from that mesh to a converged one, since HSE06's electronic permittivity changed by about that share in our tests. Uncorrected, the mean electronic permittivity is 5.12."]}, "run_times": {"this_property": ["HSE06 single point (16 atoms, 25 k-points, spin-polarised): 24 s on 16 vCPUs (AMD EPYC).", "HSE06 DFPT permittivity and Born charges with their ground state (16 atoms, 25 k-points, spin-polarised): 13 min on 32 vCPUs (AMD EPYC).", "PBEsol single point (16 atoms, 32 k-points, spin-polarised): 11 s on 4 vCPUs (AMD EPYC).", "PBEsol single point (16 atoms, 147 k-points, spin-polarised): 17 s on 4 vCPUs (AMD EPYC).", "PBEsol single point with band energies (16 atoms, 147 k-points, bands at 49 k-points, spin-polarised): 14 s on 16 vCPUs (AMD EPYC).", "PBEsol single point with band energies, 2 runs (16 atoms, 147 k-points, spin-polarised): 18 s (bands at 17 k-points) and 19 s (bands at 10 k-points) on 4 vCPUs (AMD EPYC).", "PBEsol DFPT permittivity and Born charges with their ground state (16 atoms, 25 k-points, spin-polarised): 52 s on 16 vCPUs (AMD EPYC).", "PBEsol DFPT permittivity and Born charges with their ground state (16 atoms, 100 k-points, further k-points of its own for the field's response, spin-polarised): 53 s on 16 vCPUs (AMD EPYC).", "Together these used 7.8 vCPU-hours."]}}